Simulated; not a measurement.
{"formula": "BaSr2SnS4", "space_group": "Imma", "property": "lattice thermal conductivity", "of": {"temperature_K": 300}, "method": {"name": "harmonic phonons by finite displacements in r²SCAN+rVV10", "program": "Our DFT code for the forces and phonopy 4.13 for the interpolation, with our own scripts for the force constants and sums", "known_error": "In our tests of r²SCAN, 11 of 136 crystals with a measured structure had an imaginary mode, and in 7 crystals whose lowest mode was at 20i to 73i cm⁻¹, VASP's lay within 9 cm⁻¹ of it."}, "notes": ["Wavevectors q are in the reciprocal axes of the conventional cell.", "The values leave out spin–orbit coupling.", "The remaining notes are on the crystal's structure and ground state.", "The gap in r²SCAN+rVV10 is typically 20 to 30% too narrow, by our tests."], "caution": "Some of these results are doubtful; see the notes after them.", "structure": {"cell": {"a": 8.586, "b": 8.603, "c": 12.142}, "sites": [["Ba", "4c", 0.25, 0.25, 0.25], ["Sr", "4a", 0, 0, 0], ["Sr", "4d", 0.25, 0.25, 0.75], ["Sn", "4b", 0, 0, 0.5], ["S", "8h", 0, 0.0102, 0.7491], ["S", "8i", 0.2484, 0.25, 0.505]], "relaxed_in": "r²SCAN+rVV10", "starting_structure": "a calculated one from the Alexandria database"}, "values": {"conductivity_W_per_m_K": null}, "ground_state": {"method": "r²SCAN+rVV10", "program": "our DFT code", "energy_above_hull_meV_per_atom": 86, "magnetic_order": "none"}, "notes_on_the_results": {"notes": ["No conductivity was calculated, since the Boltzmann equation needs every phonon to be real.", "There are imaginary modes at 4 of the 5 wavevectors that were calculated. The lowest calculated mode is 74i cm⁻¹ at the zone-boundary point q = (0, 0, 1). It has 66% of its kinetic energy on Sn and 29% on S. Sn moves furthest. So the crystal would distort at 0 K, unless zero-point motion prevents it. Heat can make such a structure stable, which harmonic phonons can't show."]}, "run_times": {"this_property": ["Our DFT code, r²SCAN+rVV10 single point (16 atoms, 4×4×4 k-mesh): 24 s on 4 vCPUs (Intel Xeon).", "Our DFT code, r²SCAN+rVV10 single point, 72 runs: from 10 s (16 atoms, 4×4×4 k-mesh) to 40 s (32 atoms, 32 k-points) on 16 vCPUs, summing to 28 min.", "Our DFT code, r²SCAN DFPT permittivity and Born charges with their ground state (16 atoms, 48 k-points, further k-points of its own for the field's response): 49 s on 16 vCPUs (AMD EPYC).", "phonopy, phonon spectrum and thermal properties from given force constants (16 atoms): 3 s on 4 vCPUs (AMD EPYC).", "phonopy, phonon density of states from given force constants (16 atoms): 2 s on 4 vCPUs (AMD EPYC).", "Together these used 7.8 vCPU-hours."]}}